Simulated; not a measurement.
{"formula": "W7MoSe16", "space_group": "P-6m2", "property": "point defect", "of": {"defect": "F on Se's site", "site": ["Se", "6n", 0.5001, 0.4999, 0.3734]}, "method": {"name": "r²SCAN+rVV10 supercell at one k-point, searched from several starting structures in PBEsol, corrected for its size, and set against HSE06's band edges", "program": "VASP 6.6.1, with our DFT code for the band edges and the permittivity, and pydefect 0.10.1 for the correction", "known_error": "Twenty donors' levels were 0.15 eV from measured ones on average, but the seven deeper than 0.1 eV were 0.4 off and the worst 1.4; formation energies were 0.5 eV off for Schottky and Frenkel pairs, nearly all in halides, and a like calculation of neutral oxygen vacancies was 0.8 eV off."}, "notes": ["Charges from +1 to −1 were calculated, in a supercell of 72 atoms whose images lie 11.4 Å apart. There, at one mean-value k-point, away from Γ, VASP relaxed twelve defect structures with PBEsol, and then, with r²SCAN+rVV10, the best at each charge that the defect held. A relaxation stops, often at its first step in the second functional, once it is predicted to gain under 4 meV more in the first or 8 meV in the second, and that gain is counted. One that runs out of steps may have up to 50 meV left. The size correction (after Kumagai and Oba) uses a static permittivity of 6.4 to 14.8 by axis. Of three sites it is on the one that is lowest at a charge of +1, by 0.05 and 0.08 eV in PBEsol. Its other charges were started only there, and on another site its levels may differ. Of the four sites that Se has, only three were calculated.", "F₂ is taken as no richer than at 1000 K and 1 bar, and all else is at 0 K."], "caution": "Some of these results are doubtful; see the notes after them.", "structure": {"cell": {"a": 6.602, "c": 13.143}, "sites": [["W", "1a", 0, 0, 0], ["W", "3j", 0.5, 0.5, 0], ["W", "3k", 0.8327, 0.1673, 0.5], ["Mo", "1d", "1/3", "2/3", 0.5], ["Se", "2g", 0, 0, 0.3737], ["Se", "2h", "1/3", "2/3", 0.1267], ["Se", "6n", 0.5001, 0.4999, 0.3734], ["Se", "6n", 0.8333, 0.1667, 0.1267]], "relaxed_in": "r²SCAN+rVV10", "starting_structure": "an ordered model of a disordered alloy, made by putting other elements into a structure from the Materials Project or the Crystallography Open Database and relaxing it with the learned potential PET-OMat"}, "values": {"host_band_gap_eV": 1.48, "stable_charges": [1, 0, -1], "transition_levels": [{"charges": "+1/0", "above_valence_band_eV": 0.6, "below_conduction_band_eV": 0.89}, {"charges": "0/-1", "above_valence_band_eV": 1.42, "below_conduction_band_eV": 0.07}], "formation_energy_with_fermi_level_at_valence_band_top_eV": {"+1": 1.15, "0": 1.75, "-1": 3.16}, "formation_energy_with_fermi_level_in_mid_gap_eV": 1.75, "growth_for_these_energies": {"favours_the_defect": "most", "chemical_potentials_from_elements_at_0_K_eV": {"F": -3.39, "Se": -0.92}, "in_equilibrium_with": ["elemental W", "solid W₂MoSe₆ from our own calculations", "solid WF₆ from the Materials Project"]}, "unpaired_electrons": {"+1": 0, "0": 1, "-1": 0}, "capture_of_a_carrier": {"charge_before": 1, "captures": "electron", "zero_phonon_line_eV": 0.89, "relaxation_energy_eV": 0.32, "mean_phonon_energy_meV": 28, "huang_rhys_factor": 11.5, "classical_barrier_to_nonradiative_capture_eV": 0.25, "emission_peak_if_radiative_eV": 0.57, "emission_width_at_300_K_eV": 0.32}}, "ground_state": {"method": "r²SCAN+rVV10", "program": "our DFT code", "energy_above_hull_meV_per_atom": 0, "magnetic_order": "none"}, "notes_on_the_results": {"notes": ["Aligned by the mean electrostatic potential, HSE06's valence-band top lies 0.19 eV below r²SCAN+rVV10's, and its conduction-band bottom 0.20 eV above r²SCAN+rVV10's, whose gap is 1.09 eV with the supercell's settings. These values leave out spin–orbit coupling, which narrows the ground state's gap by 0.07 eV. Unless it is said below, a deep level stays put while those edges move, so its depth changes by that edge's shift.", "At a charge of +1, it has 2 W at 2.21 Å and 1 Mo at 2.26 Å, where Se had 2 W at 2.53 Å and 1 Mo at 2.53 Å, and lies 0.5 Å off the site. At a charge of 0, with one unpaired electron and 77% of the atoms' spin on one Mo, it has 2 W at 2.16 Å, where Se had 2 W at 2.53 Å and 1 Mo at 2.53 Å (of which 1 Mo is now 2.74 Å away), and lies 0.5 Å off the site. At a charge of −1, it has 2 W at 2.19 Å, where Se had 2 W at 2.53 Å and 1 Mo at 2.53 Å (of which 1 Mo is now 2.98 Å away), and lies 0.5 Å off the site.", "At a charge of +1 the defect can capture an electron from the conduction-band bottom, which frees 0.89 eV. The atoms then move, by 2.8 amu^½ Å in mass-weighted distance, and give 0.32 eV to phonons, so the emission peaks at 0.57 eV. By the forces that set off that motion, the phonons' mean energy is 28 meV, and so the Huang–Rhys factor is 12. That makes the band 0.22 eV wide at half its height in the cold, and 0.32 eV at 300 K. The two states' parabolas cross 0.25 eV up, which is the classical barrier to capture without light. Any error in HSE06's gap passes into these energies. Stiff modes rule the phonons' mean energy, so the Huang–Rhys factor is a lower bound. In our tests in GaN, this method's emission peaks were 0.15 to 0.9 eV too low.", "The level (0/−1) lies inside r²SCAN's own conduction band, and would leave the gap if it moved with that edge to HSE06's. The level (0/−1) lies so near the conduction-band bottom that the charge −1 may not be stable. Only the nearest neighbours are listed, so longer bonds may be left out.", "The remaining notes are on the crystal's structure and ground state.", "At its size, the gap in r²SCAN+rVV10 is typically 20 to 40% too narrow, by our tests, and can be under half the real one."]}, "run_times": {"this_property": ["Our DFT code, r²SCAN single point, 2 runs (24 atoms): 18 s (32 k-points) and 41 s (108 k-points) on 4 vCPUs (AMD EPYC 9R45).", "Our DFT code, r²SCAN single point with band energies (24 atoms, 32 k-points, bands at 40 k-points): 27 s on 16 vCPUs (AMD EPYC).", "Our DFT code, r²SCAN single point with band energies, 3 runs (24 atoms): from 33 s (32 k-points, bands at 8 k-points) to 36 s (75 k-points, bands at 4 k-points) on 4 vCPUs (AMD EPYC), summing to 1.7 min.", "Our DFT code, HSE06 single point with band energies (24 atoms, 32 k-points, bands at 2 k-points): 2.4 min on 32 vCPUs (AMD EPYC).", "Our DFT code, r²SCAN DFPT Γ-point phonons, permittivity and Born charges with their ground state (24 atoms, 75 k-points, further k-points of its own for the field's response): 4.9 min on 16 vCPUs (AMD EPYC).", "pydefect, finite-size charge corrections, 12 runs: 2 to 3 s each on 4 vCPUs (AMD EPYC), summing to 31 s.", "Its runs, timed or not, include those on the perfect crystal, and any on an element, but not those behind its hull of competing phases."]}}